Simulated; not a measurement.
{"formula": "LaY2In2", "space_group": "P4/mbm", "property": "magnetic moments under pressure", "method": {"name": "r²SCAN, from cells of slightly less and more volume with the shape and atoms relaxed, at 0 K", "program": "dft", "known_error": "In our tests of r²SCAN on three strongly magnetic metals, the net moment's fall with pressure was within 12% of the measured one in two of them, but three times too small in YFe₂, and in 29 crystals whose d ln m/d ln V was 1 or more, another meta-GGA found no magnetic order in half, and typically differed by a factor of two in the rest."}, "notes": ["The remaining notes are on the crystal's structure and ground state.", "r²SCAN can give a metal moments that are too large, or that the real one lacks, and can choose the wrong order."], "caution": "The crystal's structure or ground state is in some doubt; see the notes after the results.", "structure": {"cell": {"a": 8.876, "c": 3.795}, "sites": [["La", "2a", 0, 0, 0], ["Y", "4h", 0.1749, 0.6749, 0.5], ["In", "4g", 0.3775, 0.8775, 0]], "relaxed_in": "r²SCAN", "starting_structure": "a calculated one from the Alexandria database"}, "values": {"log_moment_slope_with_log_volume": 1.72, "hydrostatic_bulk_modulus_GPa": 51.6}, "ground_state": {"method": "r²SCAN", "program": "dft", "energy_above_hull_meV_per_atom": 90, "magnetic_order": "antiferromagnetic", "kind_of_order_is_decided_in_this_method": false}, "notes_on_the_results": {"notes": ["With 2% less and more volume (steps of 0.02 in ln V), and the shape and atoms relaxed, in the same magnetic order, the pressure changes by +1.07 and −0.99 GPa, which is a bulk modulus of 51.6 GPa. Each 1% of volume changes a by 0.28% and c by 0.44%.", "The integral of the spin density's size, which is 0.27 μB per atom, changes by −3.83% when squeezed and by +3.06% when stretched, so d ln m/d ln V is 1.72.", "The remaining notes are on the crystal's structure and ground state.", "The magnetic order is undecided, since the lowest states are too close to rank with confidence."]}, "run_times": {"this_property": ["r²SCAN relaxation in a fixed cell, 7 runs (10 atoms, 288 k-points, spin-polarised): from 18 s (1 step) to 68 s (2 steps) on 16 vCPUs, summing to 5.3 min."]}}